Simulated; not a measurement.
{"formula": "TiCo4Ga", "space_group": "F-43m", "property": "optical response and colour of a metal", "method": {"name": "r²SCAN", "program": "dft", "known_error": "In our tests on 21 metals, its reflectance near 633 nm missed the measured one by 4 percentage points in the median, but by 19 to 28 in copper, TiN and AuAl₂, and in an earlier test by 38 in VN."}, "notes": ["The spectrum is that of independent particles, without local fields or spin–orbit coupling. The free electrons' damping isn't calculated, but taken as 0.1 eV. The transitions between bands are smeared by 0.1 eV, and their lifetimes, which would smooth peaks and dips, are left out.", "A reflectance is a flat surface's at normal incidence, and the colour is that of its mirror reflection in daylight. They and ε are means over polarisations. The film is free-standing and has that mean ε, and the sunlight is AM1.5G. The sphere is far smaller than the wavelength, and a value for a range is a mean over photon energy. The dip is the lowest clear local minimum from 390 to 750 nm, and its place is only rough.", "These are the figures of the magnetic order that is given, and can change much with that order. The plasma energy and colour can be far off if the moments are false.", "The lowest plasmon is taken as the first energy at which ε₁ rises through zero with an ε₂ under 2, or under 5 if that zero is sharp. The strongest peak of energy loss can lie far higher. Over 8 eV ε₁ often grazes zero, so the plasmon can be many eV wide, and another zero could have counted. Its energy hasn't been tested against measurement.", "The remaining notes are on the crystal's structure and ground state.", "r²SCAN puts the magnetic metals Cr, Fe and Co too low in energy beside many of their compounds, so one that has been made can seem unstable, most of all where that element is among its competing phases.", "r²SCAN can give a metal moments that are too large, or that the real one lacks, and can choose the wrong order."], "values": {"unscreened_plasma_energy_of_free_electrons_eV": 3.59, "lowest_plasmon_eV": 15.77, "interband_onset_eV": null, "reflectance_percent": {"450 nm": 58, "550 nm": 59, "633 nm": 62, "650 nm": 62}, "permittivity_at_633_nm": {"ε1": -4.1, "ε2": 28}, "dip_in_reflectance": {"wavelength_nm": 500, "reflectance_percent": 55}, "interband_ε2": {"0.5 eV": 78, "0.75 eV": 54, "1 eV": 43, "1.25 eV": 52, "1.5 eV": 37, "2 eV": 27, "3 eV": 19, "5 eV": 8.5}, "plasmonic_quality_−ε1/ε2_at_633_nm": 0.14, "colour_CIELAB": {"L*": 81, "a*": 3, "b*": 2, "C*": 3}, "sunlight_absorbed_by_an_opaque_piece_percent": 37, "daylight_through_a_10_nm_film_percent": 18, "absorption_of_a_small_sphere_in_water_um2_per_um3": {"400 to 700 nm": 12, "700 to 1350 nm": 3.5}, "mean_interband_ε2_from_800_to_2500_nm": 52}, "structure": {"cell": {"a": 6.665}, "sites": [["Ti", "4a", 0, 0, 0], ["Co", "16e", 0.6253, 0.6253, 0.6253], ["Ga", "4c", 0.25, 0.25, 0.25]], "relaxed_in": "r²SCAN", "starting_structure": "a calculated one from the Alexandria database"}, "ground_state": {"method": "r²SCAN", "program": "dft", "energy_above_hull_meV_per_atom": 178, "magnetic_order": "ferrimagnetic"}, "notes_on_the_results": {"notes": ["The mean ε₁ first rises through zero at 0.82 eV, but with an ε₂ of 51 that is too damped to count as a plasmon. The lowest zero that is sharp, or has little loss, is the plasmon at 15.77 eV.", "The mean ε₂ of the transitions between bands is already over 1 at 0.3 eV, the lowest energy that is looked at, so no onset is given. A clear window, in which it stays under 1 just above the plasmon, is looked for only where the plasmon lies under 5 eV.", "The absorption of a small sphere of it in water has no strong, clear peak between 0.5 and 5 eV, but rises to 63 μm² per μm³ by 5 eV. The sphere's plasmon needs ε₁ near −3.5 and a small ε₂."]}, "run_times": {"this_property": ["r²SCAN single point with independent-particle optics (6 atoms, 12×12×12 k-mesh, 100 bands, k·p interpolation between the k-points, spin-polarised): 97 s on 4 vCPUs (Intel Xeon)."]}}